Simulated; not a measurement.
{"formula": "Sn5O6", "space_group": "P2_1/c", "property": "vacancy", "of": {"defect": "O vacancy", "site": ["O", "4e", 0.4573, 0.1853, 0.1266], "charge": 0}, "method": {"name": "r²SCAN+rVV10 supercell, relaxed in a fixed cell", "program": "dft", "known_error": "In 25 pure metals the vacancy's energy was 0.3 eV from the measured one on average and up to 1.1 eV off, and O's in twelve oxides 0.8 eV and up to 1.9; no alloy or metallic compound was checked, and of magnetic compounds only two oxides, whose O vacancies were 0.3 and 0.9 eV too high."}, "notes": ["It is in a supercell of 88 atoms that repeats every 11.3 Å.", "In the compound the chemical potential of O is at most its element's, and wherever it is lower, the vacancy costs less by as much.", "Only the neutral defect was calculated, though in a crystal with a gap a charged one may cost less.", "An element's sites are numbered in the order in which the structure lists them.", "The values leave out spin–orbit coupling.", "The remaining notes are on the crystal's structure and ground state.", "The gap in r²SCAN+rVV10 is typically 20 to 30% too narrow, by our tests."], "structure": {"cell": {"a": 13.536, "b": 4.845, "c": 5.771, "beta": 91.93}, "sites": [["Sn", "2a", 0, 0, 0], ["Sn", "4e", 0.1954, 0.0015, 0.345], ["Sn", "4e", 0.4009, -0.0014, 0.8217], ["O", "4e", 0.0578, 0.1981, 0.2908], ["O", "4e", 0.1386, 0.6808, 0.5363], ["O", "4e", 0.4573, 0.1853, 0.1266]], "relaxed_in": "r²SCAN+rVV10", "starting_structure": "a calculated one from the Materials Project"}, "values": {"formation_energy_with_its_atom_put_in_its_element_eV": 4.05, "the_same_with_no_atom_moved_eV": 4.28, "element_as": "O₂ molecules", "change_of_net_moment_muB": 0.0}, "ground_state": {"method": "r²SCAN+rVV10", "program": "dft", "energy_above_hull_meV_per_atom": 38, "magnetic_order": "none"}, "notes_on_the_results": {"notes": ["Of the sites that DFT relaxed, the cheapest is O3.", "Relaxing moves the nearest atoms: 3 Sn by 0.11 to 0.30 Å inwards. The only distance that shortens by 0.4 Å or more, to under 3.6 Å, is Sn–Sn, from 3.78 to 3.37 Å.", "The crystal's gap in r²SCAN+rVV10 is 1.74 eV, and the vacancy leaves 2.0 electrons in it, about 0.5 eV above the valence band.", "A learned potential (PET-OMat) gave DFT its first guesses, and found no other low minimum by pushing the atoms around this vacancy. Also relaxed: O2, 0.35 eV higher (its largest move is Sn's 0.35 Å and its shortest new contact is Sn–Sn at 3.22 Å); O1, 0.67 eV higher (its largest move is Sn's 0.20 Å)."]}, "run_times": {"this_property": ["The learned potential PET-OMat, relaxations of a supercell with a vacancy (87 atoms, 3 defect positions): 85 s on 16 vCPUs (Intel Xeon).", "r²SCAN+rVV10 relaxation in a fixed cell, 6 runs (5 k-points): from 30 s (88 atoms, 4 steps) to 67 s (87 atoms, 10 steps) on 16 vCPUs (AMD EPYC), summing to 4.8 min.", "r²SCAN+rVV10 single point, 16 runs: from 7 s (22 atoms, 48 k-points) to 54 s (88 atoms, 12 k-points) on 16 vCPUs (AMD EPYC), summing to 10 min.", "r²SCAN+rVV10 single point (22 atoms, 20 k-points): 17 s on 4 vCPUs (Intel Xeon).", "Together these used 4.4 vCPU-hours.", "Its runs, timed or not, include those on the perfect crystal, but not any shared ones behind its element's energy."]}}